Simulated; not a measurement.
{"reaction": "Sb(OtBu)3 → Sb(OH)(OtBu)2 + Me2C=CH2", "what": "Loss of an alkene from OtBu in tris(tert-butoxo)antimony, in the gas", "ligands": {"OtBu": "tert-butoxo", "OH": "hydroxo"}, "about": "Each species is calculated as one uncharged molecule in vacuum, in its lowest form found, whatever its form in a real solid, liquid or vapour. Molecules are chosen to fill series, and some have never been made.", "series": ["Loss of an alkene from OtBu in M(OtBu)3, in the gas", "Loss of an alkene from X in SbX3, in the gas"], "method": {"program": "The DFT code, in Gaussian basis sets, with all electrons and scalar relativity (X2C).", "structures": "Shapes, conformers and spins were searched with the learned potential OrbMol-v2. The lowest few of each spin were then relaxed in PBE0-D3(BJ), which also gave the harmonic vibrations. That used x2c-TZVPPall on C and H, and the energies' basis on other atoms.", "energies": "Single points on those structures, each with a search for lower electronic states, in x2c-TZVPPall (quadruple zeta from K on) with added diffuse functions, and with no counterpoise correction. Open shells are unrestricted, and so is a singlet where that lowers it. Each species has the spin that is lowest in ωB97M-V, which is the main method. ωB97M(2) is a double hybrid.", "CCSD(T)": "On restricted Hartree–Fock orbitals, in x2c-TZVPPall, plus MP2's change on going to x2c-QZVPPall with added diffuse functions. Hf to Hg instead have cc-pwCVTZ-PP and cc-pwCVQZ-PP, with core potentials. The valence is correlated, with any shells just under it, and the rest is frozen. It isn't extrapolated to a complete basis.", "thermal_terms": "An ideal gas at 1 bar, of rigid rotors with PBE0-D3(BJ)'s unscaled harmonic vibrations. The entropy of modes under about 100 cm⁻¹ is damped by Grimme's formula. Only one conformer counts, so entropies and free energies of floppy molecules are rough. All the methods share these terms, and the spin–orbit shift.", "charges_and_bond_orders": "Intrinsic charges and spin populations come from the DFT code's own form of intrinsic atomic orbitals, and bond orders are Wiberg–Mayer indices in similar orbitals.", "spin_orbit_coupling": "Its shift is that of self-consistent two-component PBE0, in a triple-zeta basis with spin–orbit core potentials on heavy atoms. A light degenerate radical has its first-order lowering instead, and a free F, Cl or Br atom has its hydride's shift plus that lowering (an atom's from the DFT code's built-in PBE atom)."}, "check_against_measurements": "This kind of step is unchecked, as the check had no such case. On 16 measured enthalpies of reductive elimination (of H2, CH4, SiH4 or a halogen, mostly from groups 13 and 14), ωB97M-V is off by a mean of 11 kJ/mol (3.7%), and passes the marks that were set beforehand.", "check_of_the_search": "Of 139 random reactions that were searched again, with 2.5 times the effort and other random starts, 0 of 263 species and 2 of 32 saddles came out over 4 kJ/mol lower. The largest fall in a barrier was 41 kJ/mol (13%). The reaction enthalpies moved by a mean of 0.1 kJ/mol (0.04%). That leaves out 1 whose repeat hadn't ended.", "products_less_reactants": {"enthalpy_at_298_K_kJ_per_mol": {"ωB97M-V": 60.7, "PBE0-D3(BJ)": 63.3, "r²SCAN-D4": 60.8, "ωB97M(2)": 63.2, "CCSD(T)": 60.8}, "agreement": "The 5 values agree on its sign. They span 3 kJ/mol, or 4% of ωB97M-V's.", "its_parts_kJ_per_mol": {"ωB97M-V electronic energy": 69.9, "spin–orbit shift": 0.0, "PBE0-D3(BJ) zero-point energy": -11.4, "heating to 298 K": 2.2}, "PBE0-D3(BJ)_entropy_at_298_K_J_per_mol_K": 198, "ωB97M-V_Gibbs_energy_at_1_bar_kJ_per_mol": {"298 K": 2, "500 K": -40, "700 K": -83}, "D3(BJ)_dispersion's_part_of_PBE0's_value_kJ_per_mol": 22.1}, "barrier": {"path": "One step, in the reactant's spin, in which a hydrogen moves from the alkyl group's second carbon to the ligand's donor atom, whose bond to that group breaks. No other mechanism was searched, and one may be faster.", "search": "It's the lowest found in 48 tries with the learned potential OrbMol-v2, refined in PBE0-D3(BJ). Only the potential's own saddle, which lies close by, was followed downhill to both sides.", "check_against_measurements": "This kind of step is unchecked, as the check had no such case. A check on 9 measured activation energies (of β-hydride elimination from alkyls of B, Al and Ga, and of the decay of SiH4, Si2H6 and GeH4) missed its marks, as only 5 gave a saddle in PBE0. With ωB97M-V added for such saddles, 9 of the same cases give one, and ωB97M-V is off by a mean of 10 kJ/mol (6.3%), and most on Si2H6, whose saddle lies under its products. Its changes between like molecules are 83% off, and too few are clear for a verdict.", "from_the_separate_reactants_to_the_saddle_without_tunnelling": {"enthalpy_at_298_K_kJ_per_mol": {"ωB97M-V": 226.7, "PBE0-D3(BJ)": 217.7, "r²SCAN-D4": 201.0, "ωB97M(2)": 226.4, "CCSD(T)": 232.1}, "agreement": "The 5 values agree on its sign. They span 31 kJ/mol, or 14% of ωB97M-V's.", "its_parts_kJ_per_mol": {"ωB97M-V electronic energy": 246.2, "spin–orbit shift": -0.1, "PBE0-D3(BJ) zero-point energy": -20.7, "heating to 298 K": 1.4}, "PBE0-D3(BJ)_entropy_at_298_K_J_per_mol_K": 15, "ωB97M-V_Gibbs_energy_at_1_bar_kJ_per_mol": {"298 K": 222, "500 K": 220, "700 K": 217}, "D3(BJ)_dispersion's_part_of_PBE0's_value_kJ_per_mol": 0.0}, "saddle_in_PBE0-D3(BJ)": {"imaginary_wavenumber_cm⁻¹": 1420, "breaking": [{"bond": "C–H", "length_Å": 1.264, "order": 0.49}, {"bond": "O–C", "length_Å": 2.18, "order": 0.25}], "forming": [{"bond": "O–H", "length_Å": 1.388, "order": 0.27}], "moving_hydrogen's_intrinsic_charge_e": 0.33, "centre's_intrinsic_charge_e": 1.36, "atoms_Å": "Sb 0.000 0.000 0.000; C 2.042 -0.963 -2.528; C 0.782 -1.793 -2.305; C 0.217 -2.246 -3.644; C 1.096 -3.009 -1.439; O -0.231 -1.007 -1.703; H 2.799 -1.532 -3.072; H 2.482 -0.653 -1.575; H 1.804 -0.063 -3.097; H -0.701 -2.814 -3.489; H -0.019 -1.379 -4.264; H 0.930 -2.874 -4.182; H 1.834 -3.656 -1.918; H 0.188 -3.590 -1.267; H 1.497 -2.704 -0.469; C -1.831 3.547 -1.141; C -0.970 2.903 -2.158; C 0.265 3.470 -2.530; C -1.551 1.793 -2.947; O 0.193 1.736 -0.731; H -2.544 4.186 -1.679; H -1.251 4.175 -0.468; H -2.385 2.803 -0.573; H 0.492 4.469 -2.175; H 0.678 3.191 -3.493; H 0.673 2.641 -1.668; H -2.202 2.248 -3.704; H -0.783 1.216 -3.456; H -2.147 1.129 -2.325; C -2.303 -1.981 1.103; C -2.911 -0.768 0.409; C -3.976 -0.145 1.299; C -3.511 -1.183 -0.929; O -1.945 0.248 0.174; H -1.829 -1.692 2.044; H -1.558 -2.464 0.465; H -3.073 -2.722 1.326; H -4.793 -0.846 1.485; H -3.544 0.151 2.256; H -4.386 0.745 0.820; H -3.978 -0.322 -1.411; H -4.273 -1.954 -0.796; H -2.726 -1.563 -1.585"}}, "rates": {"method": "Transition-state theory for this one path, with no tunnelling or recrossing. It's capped where the step or its reverse would outrun the collisions of hard spheres 5 Å across. It's the forward rate alone, in the high-pressure limit, so a small molecule at a reactor's pressure can be far slower, and a surface far faster. The rates aren't checked against measurements, and an error of 10 kJ/mol changes one 8-fold at 300 °C. The methods share their entropies, whose error can be tenfold too, and isn't in the spread.", "200 °C": {"log10_of_the_rate_per_s": {"ωB97M-V": -11.3, "PBE0-D3(BJ)": -10.3, "r²SCAN-D4": -8.5, "ωB97M(2)": -11.3, "CCSD(T)": -11.9}, "spread_across_methods_in_powers_of_ten": 3.4, "in_ωB97M-V": {"set_by": "the saddle", "ΔH_kJ_per_mol": 227, "log10_of_the_prefactor_of_exp(−ΔH/RT)_per_s": 13.8}}, "300 °C": {"log10_of_the_rate_per_s": {"ωB97M-V": -6.9, "PBE0-D3(BJ)": -6.1, "r²SCAN-D4": -4.5, "ωB97M(2)": -6.8, "CCSD(T)": -7.4}, "spread_across_methods_in_powers_of_ten": 2.8, "in_ωB97M-V": {"set_by": "the saddle", "ΔH_kJ_per_mol": 227, "log10_of_the_prefactor_of_exp(−ΔH/RT)_per_s": 13.9}}, "400 °C": {"log10_of_the_rate_per_s": {"ωB97M-V": -3.7, "PBE0-D3(BJ)": -3.0, "r²SCAN-D4": -1.7, "ωB97M(2)": -3.7, "CCSD(T)": -4.2}, "spread_across_methods_in_powers_of_ten": 2.4, "in_ωB97M-V": {"set_by": "the saddle", "ΔH_kJ_per_mol": 227, "log10_of_the_prefactor_of_exp(−ΔH/RT)_per_s": 13.9}}}, "species": [{"species": "Sb(OtBu)3", "name": "tris(tert-butoxo)antimony", "formula": "C12H27O3Sb", "spin": "singlet", "starts_relaxed": {"by the learned potential": 48, "by DFT, until clearly higher": 2}, "in_PBE0-D3(BJ)": {"bonds_to_the_centre": [{"ligand": "OtBu", "count": 1, "distances_Å": {"Sb–O": 1.968}, "bond_order": 0.71, "relaxed_force_constant_N_per_m": 280, "ligand's_intrinsic_charge_e": -0.48}, {"ligand": "OtBu", "count": 1, "distances_Å": {"Sb–O": 1.931}, "bond_order": 0.79, "relaxed_force_constant_N_per_m": 323, "ligand's_intrinsic_charge_e": -0.46}, {"ligand": "OtBu", "count": 1, "distances_Å": {"Sb–O": 1.948}, "bond_order": 0.74, "relaxed_force_constant_N_per_m": 308, "ligand's_intrinsic_charge_e": -0.47}], "angles_degrees": {"O–Sb–O": [93, 96, 100]}, "centre's_charge_e": {"intrinsic": 1.42, "Bader": 1.9}, "dipole_moment_D": 1.82, "highest_filled_level_eV": -6.97, "orbital_gap_eV": 6.57, "zero_point_energy_kJ_per_mol": 989.0, "entropy_at_298_K_J_per_mol_K": 638, "strongest_harmonic_infrared_bands_[cm⁻¹,km/mol]": [[973, 522], [1212, 396], [1388, 124], [3049, 95], [3134, 261]], "atoms_Å": "Sb 0.000 0.000 0.000; C 2.026 -0.951 -2.510; C 0.837 -1.857 -2.213; C 0.258 -2.398 -3.512; C 1.256 -3.006 -1.305; O -0.217 -1.118 -1.605; H 2.803 -1.493 -3.052; H 2.474 -0.570 -1.587; H 1.712 -0.096 -3.109; H -0.610 -3.025 -3.302; H -0.062 -1.574 -4.150; H 0.996 -2.994 -4.051; H 2.022 -3.624 -1.780; H 0.396 -3.638 -1.078; H 1.668 -2.631 -0.364; C -1.491 3.330 -0.790; C -0.506 2.563 -1.661; C 0.478 3.517 -2.319; C -1.242 1.755 -2.718; O 0.294 1.724 -0.819; H -2.067 4.035 -1.393; H -0.953 3.890 -0.023; H -2.179 2.639 -0.302; H -0.046 4.226 -2.964; H 1.196 2.961 -2.924; H 1.027 4.076 -1.560; H -1.804 2.425 -3.372; H -0.539 1.186 -3.327; H -1.939 1.054 -2.259; C -2.215 -2.013 1.190; C -2.868 -0.832 0.483; C -3.933 -0.214 1.376; C -3.472 -1.278 -0.841; O -1.924 0.207 0.223; H -1.740 -1.693 2.121; H -1.465 -2.485 0.548; H -2.958 -2.773 1.435; H -4.729 -0.930 1.586; H -3.495 0.110 2.322; H -4.370 0.657 0.885; H -3.943 -0.429 -1.340; H -4.230 -2.049 -0.683; H -2.693 -1.671 -1.494"}}, {"species": "Sb(OH)(OtBu)2", "name": "bis(tert-butoxo)(hydroxo)antimony", "formula": "C8H19O3Sb", "spin": "singlet", "starts_relaxed": {"by the learned potential": 44, "by DFT, until clearly higher": 2}, "in_PBE0-D3(BJ)": {"bonds_to_the_centre": [{"ligand": "OH", "count": 1, "distances_Å": {"Sb–O": 1.949}, "bond_order": 0.77, "relaxed_force_constant_N_per_m": 320, "ligand's_intrinsic_charge_e": -0.49}, {"ligand": "OtBu", "count": 1, "distances_Å": {"Sb–O": 1.966}, "bond_order": 0.72, "relaxed_force_constant_N_per_m": 289, "ligand's_intrinsic_charge_e": -0.47}, {"ligand": "OtBu", "count": 1, "distances_Å": {"Sb–O": 1.934}, "bond_order": 0.78, "relaxed_force_constant_N_per_m": 320, "ligand's_intrinsic_charge_e": -0.47}], "angles_degrees": {"O–Sb–O": [93, 97, 101]}, "centre's_charge_e": {"intrinsic": 1.43, "Bader": 1.91}, "dipole_moment_D": 2.4, "highest_filled_level_eV": -7.55, "orbital_gap_eV": 7.05, "zero_point_energy_kJ_per_mol": 694.3, "entropy_at_298_K_J_per_mol_K": 546, "strongest_harmonic_infrared_bands_[cm⁻¹,km/mol]": [[623, 92], [975, 236], [986, 134], [1211, 206], [3137, 142]], "atoms_Å": "Sb 0.000 0.000 0.000; O -1.935 0.065 0.221; H -2.277 -0.766 0.564; C 0.706 -0.290 3.353; C 1.080 -1.432 2.416; C 2.518 -1.283 1.936; C 0.897 -2.769 3.116; O 0.190 -1.460 1.302; H 1.328 -0.299 4.250; H 0.846 0.679 2.865; H -0.339 -0.375 3.652; H 2.669 -0.321 1.439; H 3.217 -1.333 2.773; H 2.766 -2.077 1.230; H 1.142 -3.586 2.436; H -0.140 -2.886 3.434; H 1.542 -2.840 3.994; C -0.320 -2.504 -3.403; C -0.163 -2.447 -1.891; C -1.454 -2.882 -1.213; C 0.995 -3.327 -1.442; O 0.154 -1.084 -1.595; H 0.595 -2.162 -3.888; H -0.529 -3.524 -3.731; H -1.140 -1.859 -3.721; H -1.714 -3.898 -1.517; H -2.274 -2.219 -1.495; H -1.338 -2.877 -0.127; H 1.104 -3.277 -0.358; H 0.825 -4.367 -1.727; H 1.923 -2.988 -1.906"}}, {"species": "Me2C=CH2", "name": "isobutene", "formula": "C4H8", "smiles": "C=C(C)C", "spin": "singlet"}], "run_times": ["search over shapes, conformers and spins, with the learned potential OrbMol-v2, 3 runs (12 to 43 atoms): 18 to 413 s each on 4 vCPUs (Intel Xeon).", "PBE0-D3(BJ) relaxations and vibrations, in the DFT code, 2 runs (31 to 43 atoms): 580 to 957 s each on 16 vCPUs (AMD EPYC).", "single points in four functionals, with PBE0's charges and bond orders, in the DFT code, 3 runs (31 to 43 atoms): 196 to 806 s each on 16 vCPUs (AMD EPYC, Intel Xeon).", "PBE0-D3(BJ) relaxations and vibrations, in the DFT code (12 atoms): 16 s on 4 vCPUs (AMD EPYC).", "single points in four functionals, with PBE0's charges and bond orders, in the DFT code (12 atoms): 53 s on 4 vCPUs (AMD EPYC).", "PBE0 single points without and with spin–orbit coupling, in the DFT code, 2 runs (43 atoms): 39 to 50 s each on 16 vCPUs (AMD EPYC).", "CCSD(T) in a triple-zeta basis, and MP2 in a quadruple-zeta one, in the DFT code, 3 runs (31 to 43 atoms): 45 to 182 s each on one H200.", "PBE0 single points without and with spin–orbit coupling, in the DFT code (31 atoms): 54 s on 8 vCPUs (AMD EPYC).", "PBE0 single points without and with spin–orbit coupling, in the DFT code (12 atoms): 4 s on 4 vCPUs (AMD EPYC).", "CCSD(T) in a triple-zeta basis, and MP2 in a quadruple-zeta one, in the DFT code (12 atoms): 16 s on 8 vCPUs (AMD EPYC).", "search for the saddle point, with the learned potential OrbMol-v2 (43 atoms): 2,068 s on 4 vCPUs (AMD EPYC).", "PBE0-D3(BJ) saddle search and vibrations, in the DFT code (43 atoms): 635 s on 16 vCPUs (AMD EPYC)."]}